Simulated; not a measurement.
{"formula": "LiBaTaS4", "space_group": "P2_1/m", "property": "spin–orbit splittings at the band edges", "method": {"name": "r²SCAN with spin–orbit coupling", "program": "dft", "known_error": "In our tests on 11 semiconductors with no atom heavier than tellurium, r²SCAN's split-off energies were typically 5% under the measured ones (in Carrier and Wei, arXiv:cond-mat/0403409), while its gaps are usually too narrow, and its spin splittings have had only one test against measurement (Sakano et al., arXiv:1205.3005)."}, "notes": ["The bands, and so the gap, were made self-consistent with spin–orbit coupling, with no atom moved.", "The crystal has an inversion, which with time reversal keeps every level twofold, so no band's spins are split.", "Coordinates of k are in the reciprocal axes of the conventional cell.", "The remaining notes are on the crystal's structure and ground state.", "The gap in r²SCAN+rVV10 is typically 20 to 30% too narrow, by our tests."], "caution": "The crystal's structure or ground state is in some doubt; see the notes after the results.", "values": {"r²SCAN_gap_without_the_coupling_eV": 2.46, "r²SCAN_gap_with_the_coupling_eV": 2.46, "valence_top_at": "zone-boundary point k = (0.5, 0, −0.5)", "conduction_bottom_at": "Γ", "valence_spin_splitting_meV": 0, "valence_spin_splitting_coefficient_α_eV_Å": 0, "conduction_spin_splitting_meV": 0, "conduction_spin_splitting_coefficient_α_eV_Å": 0}, "structure": {"cell": {"a": 6.462, "b": 6.882, "c": 8.377, "beta": 106}, "sites": [["Li", "2e", 0.3007, 0.25, -0.0159], ["Ba", "2e", 0.2575, 0.25, 0.4396], ["Ta", "2e", 0.7293, 0.25, 0.8235], ["S", "2e", 0.9576, 0.25, 0.0802], ["S", "2e", 0.8823, 0.25, 0.6089], ["S", "4f", 0.5054, 0.0032, 0.2201]], "relaxed_in": "r²SCAN+rVV10", "starting_structure": "a calculated one from the Alexandria database"}, "ground_state": {"method": "r²SCAN+rVV10", "program": "dft", "energy_above_hull_meV_per_atom": 89, "magnetic_order": "none"}, "notes_on_the_results": {"notes": ["Without the coupling, neither edge is a threefold level that lies clear of the other bands, so no split-off energy is given.", "The remaining notes are on the crystal's structure and ground state.", "The crystal's relaxation moved far from the starting structure."]}, "run_times": {"this_property": ["r²SCAN single point (14 atoms, 24 k-points): 15 s on 4 vCPUs (Intel Xeon).", "r²SCAN single point (14 atoms, 120 k-points): 11 s on 16 vCPUs (Intel Xeon).", "r²SCAN single point with band energies (14 atoms, 24 k-points, bands at 85 k-points): 11 s on 16 vCPUs (Intel Xeon).", "r²SCAN single point with band energies, 3 runs (14 atoms, 24 k-points): from 18 s (bands at 10 k-points) to 27 s (bands at 37 k-points) on 4 vCPUs (Intel Xeon), summing to 63 s.", "r²SCAN+SOC single point with band energies (14 atoms, 24 k-points, with a search for the band edges over many further k-points): 14 s on 16 vCPUs (Intel Xeon).", "Together these used 15 vCPU-minutes."]}}